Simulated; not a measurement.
{"formula": "VCuAu2", "space_group": "P4/mmm", "property": "orbital make-up of the electronic states", "method": {"name": "r²SCAN, with Löwdin's projections of the states", "program": "our DFT code", "known_error": "In our tests on 61 crystals, our DFT code and VASP agreed within 0.05 eV on a centre and 1 point on a share nine times in ten, but another choice of orbitals often changes a share by 10 to 60% of itself, and typically moves a centre by 0.1 eV, or by 0.3 for an early metal's d and 0.7 for a metal's p."}, "notes": ["Our DFT code projects the states on free atoms' orbitals, made orthogonal by Löwdin's method, and our own script averages over energy, so counts and shares are approximate.", "A shell's centre is the mean energy of the middle 80% of its filled states, over all its element's atoms, and its marks are the means around their 10% and 90% points. Its count includes its share of the bonds, so a formally empty shell has one too.", "Energies are from the Fermi level, and states are counted down to −12 eV, or −17 for V 3d. A shell may have gaps between its marks, so its centre is a mean and needn't be a level. Weight in a distant band can pull a mark far out, and the centre too.", "Densities of states are of both spins, and are converged to about 5%, except beside narrow peaks and in dips. Those at the Fermi level are averaged over about 0.1 eV, so beside a steep edge they take in its tail.", "The rest of the states lies in shells that aren't named, such as most elements' outer s, or in no orbital, as between the atoms. Most metals' empty p shells aren't projected on, so their neighbours' counts and shares take in part of that weight.", "These states are calculated without spin–orbit coupling, which would split Au 5d.", "The remaining notes are on the crystal's structure and ground state.", "r²SCAN can give a metal moments that are too large, or that the real one lacks, and can choose the wrong order."], "values": {"filled_shells": {"V 3d": {"electrons_per_atom": 3.9, "centre_eV": -1.44, "lower_mark_eV": -5.0, "upper_mark_eV": -0.4}, "Cu 3d": {"electrons_per_atom": 9.8, "centre_eV": -2.5, "lower_mark_eV": -4.4, "upper_mark_eV": -1.8}, "Au 5d": {"electrons_per_atom": 9.7, "centre_eV": -5.06, "lower_mark_eV": -6.5, "upper_mark_eV": -2.8}}, "states_at_the_fermi_level_per_eV_per_atom": 0.36, "mean_states_per_eV_per_atom_in_ranges_from_the_fermi_level": {"−1.5 to 0 eV": 0.79, "−0.3 to 0 eV": 0.39, "0 to 0.3 eV": 0.39, "0 to 1.5 eV": 0.48}, "shares_at_the_fermi_level_percent": {"V 3d": 49, "Au 5d": 13, "Cu 3d": 5, "the rest": 33}, "states_at_the_fermi_level_per_eV_per_atom_of_its_element": {"V 3d": 0.7, "Cu 3d": 0.076, "Au 5d": 0.094}}, "structure": {"cell": {"a": 2.868, "c": 7.417}, "sites": [["V", "1a", 0, 0, 0], ["Cu", "1b", 0, 0, 0.5], ["Au", "2h", 0.5, 0.5, 0.2604]], "relaxed_in": "r²SCAN", "starting_structure": "a calculated one from the Alexandria database"}, "ground_state": {"method": "r²SCAN", "program": "our DFT code", "energy_above_hull_meV_per_atom": 13, "magnetic_order": "antiferromagnetic"}, "notes_on_the_results": {"notes": ["Within 1.5 eV of the Fermi level the density of states, per eV and atom and averaged over about 0.1 eV, is highest (1.38) at −0.95 eV. It stays above half of that from −1.33 to −0.43 eV. Within 1.5 eV of the Fermi level it is lowest (0.34) at +0.80 eV."]}, "run_times": {"this_property": ["Our DFT code, r²SCAN single point with density of states (8 atoms, 405 k-points, 2,304-point k-mesh for the density of states, spin-polarised): 18 s on 16 vCPUs (Intel Xeon)."]}}